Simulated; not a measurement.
{"formula": "Mg2Cu6Al5", "space_group": "Pm-3", "property": "relaxed structure and formation energy", "method": {"name": "r²SCAN", "program": "dft", "known_error": "On alloys and other crystals with few anions or none in our tests, it missed measured formation enthalpies by 0.05 eV per atom and volumes by 1.5% on average. Its competing phases and elements may have used one too. Put on one zero, their energies agreed within 0.13 meV per atom in nine of ten, but about one magnetic run in fifty ended in another state."}, "notes": ["A learned potential took the relaxation's first steps, and DFT finished it. No distortion of lower symmetry was looked for, except any that an order of spins or orbitals brings, so the crystal may be unstable against one.", "The hull is built from a list of measured and predicted phases of these elements, in the same method. Most of those were relaxed by a learned potential and then loosely by DFT, which in a few left the potential's cell as it was.", "In our tests the cohesive energies of 22 transition metals missed by 0.4 eV per atom on average, and a compound carries its elements' errors in proportion.", "The states at the Fermi level are averaged over about 0.1 eV.", "A label such as Cu1 counts that element's sites, in the structure's order.", "The formation energy is relative to hcp Mg, fcc Cu and fcc Al.", "Our list of phases has no other structure of this formula, so none was compared."], "values": {"formation_energy_eV_per_atom": -0.255, "energy_above_hull_meV_per_atom": 0, "cohesive_energy_eV_per_atom": 3.7, "band_gap_eV": 0.0, "states_at_fermi_level_per_eV_per_atom": 0.23, "unenhanced_sommerfeld_coefficient_mJ_per_K2_per_mol_of_atoms": 0.55, "density_g_per_cm3": 5.11, "volume_Å3_per_atom": 14.11, "magnetic_order": "none", "dimensions_of_bonding": 3, "is_polar": false, "nearest_neighbours_Å": {"Cu–Al": 2.44, "Mg–Cu": 2.81}, "neighbours": {"Mg": "6 Cu (2 at 2.81 and 4 at 2.83 Å), 1 Mg at 2.94 Å and 8 Al (2 at 2.96, 4 at 3.04 and 2 at 3.10 Å)", "Cu1": "6 Al (4 at 2.53 and 2 at 2.62 Å) and 4 Cu at 2.64 Å", "Cu2": "4 Al (1 at 2.44, 1 at 2.49 and 2 at 2.51 Å), 5 Cu (4 at 2.59 and 1 at 2.71 Å) and 3 Mg (1 at 2.81 and 2 at 2.83 Å) [icosahedron]", "Al1": "12 Cu at 2.49 Å [icosahedron]", "Al2": "4 Cu (2 at 2.44 and 2 at 2.62 Å), 5 Al (1 at 2.73 and 4 at 2.95 Å) and 4 Mg (2 at 2.96 and 2 at 3.10 Å)", "Al3": "6 Cu (3 at 2.51 and 3 at 2.53 Å), 3 Al at 2.95 Å and 3 Mg at 3.04 Å"}, "lowest_mixture_of_other_formulas": [{"formula": "CuAl", "space_group": "C2/m", "share_of_atoms": 0.538, "formation_energy_eV_per_atom": -0.238, "structure_is_from": "the Materials Project"}, {"formula": "Mg3Cu4Al2", "space_group": "C2/m", "share_of_atoms": 0.346, "formation_energy_eV_per_atom": -0.23, "structure_is_from": "the Materials Project"}, {"formula": "MgCuAl", "space_group": "Cmcm", "share_of_atoms": 0.115, "formation_energy_eV_per_atom": -0.215, "structure_is_from": "our own calculations"}], "energy_above_that_mixture_meV_per_atom": -23}, "structure": {"cell": {"a": 8.194}, "sites": [["Mg", "6f", 0.3208, 0, 0.5], ["Cu", "6e", 0.2274, 0, 0], ["Cu", "12k", 0.5, 0.2452, 0.3348], ["Al", "1b", 0.5, 0.5, 0.5], ["Al", "6g", 0.1666, 0.5, 0], ["Al", "8i", 0.2179, 0.2179, 0.2179]], "relaxed_in": "r²SCAN", "before_relaxation": {"source": "a calculated one from the Materials Project", "space_group": "Pm-3", "cell": {"a": 8.186}, "sites": [["Mg", "6f", 0.3208, 0, 0.5], ["Cu", "6e", 0.2275, 0, 0], ["Cu", "12k", 0.5, 0.2454, 0.3345], ["Al", "1b", 0.5, 0.5, 0.5], ["Al", "6g", 0.1669, 0.5, 0], ["Al", "8i", 0.2179, 0.2179, 0.2179]]}}, "notes_on_the_results": {"notes": ["The relaxed crystal is itself among the listed phases, one from the Materials Project, and the Materials Project or the COD lists a sample in its space group.", "No lower state came from starting with parallel spins."]}, "run_times": {"relaxation_and_ground_state": ["The learned potential PET-MAD, first guess at the structure, which DFT may not use (39 atoms): 12 s on 4 vCPUs (Intel Xeon).", "r²SCAN single point, 2 runs (39 atoms): 27 s (54 k-points, light settings) and 35 s (3×3×3 k-mesh, spin-polarised) on 4 vCPUs (AMD EPYC).", "r²SCAN single point, 3 runs (39 atoms): from 16 s (54 k-points, spin-polarised, light settings) to 24 s (250 k-points) on 16 vCPUs (AMD EPYC), summing to 58 s.", "r²SCAN relaxation (39 atoms, 5×5×5 k-mesh, 4 steps): 30 s on 16 vCPUs (AMD EPYC).", "r²SCAN single point with band energies (39 atoms, 5×5×5 k-mesh, bands at 35 k-points): 24 s on 16 vCPUs (AMD EPYC).", "Together these used 35 vCPU-minutes."]}}